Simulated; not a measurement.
{"reaction": "WBr4 + SiH4 → WHBr3 + SiH3Br", "what": "Exchange of Br in tungsten tetrabromide with SiH4, giving the hydride and SiH3–Br, in the gas", "about": "Each species is calculated as one uncharged molecule in vacuum, in its lowest form found, whatever its form in a real solid, liquid or vapour. Molecules are chosen to fill series, and some have never been made.", "series": ["Exchange of Br in MBr4 with SiH4, giving the hydride and SiH3–Br, in the gas", "Exchange of X in WX4 with SiH4, giving the hydride and SiH3–X, in the gas", "Exchange of Br in WBr4 with a co-reactant, in the gas"], "method": {"program": "The DFT code, in Gaussian basis sets, with all electrons and scalar relativity (X2C).", "structures": "Shapes, conformers and spins were searched with the learned potential OrbMol-v2. The lowest few of each spin were then relaxed in PBE0-D3(BJ), which also gave the harmonic vibrations. That used x2c-TZVPPall on C and H, and the energies' basis on other atoms.", "energies": "Single points on those structures, each with a search for lower electronic states, in x2c-TZVPPall (quadruple zeta from K on) with added diffuse functions, and with no counterpoise correction. Open shells are unrestricted, and so is a singlet where that lowers it. Each species has the spin that is lowest in ωB97M-V, which is the main method. ωB97M(2) is a double hybrid. Its second-order term can fail badly for a partly filled d shell, above all in the first row.", "CCSD(T)": "On restricted Hartree–Fock orbitals, in x2c-TZVPPall, plus MP2's change on going to x2c-QZVPPall with added diffuse functions. Hf to Hg instead have cc-pwCVTZ-PP and cc-pwCVQZ-PP, with core potentials. The valence is correlated, with any shells just under it, and the rest is frozen. It isn't extrapolated to a complete basis.", "thermal_terms": "An ideal gas at 1 bar, of rigid rotors with PBE0-D3(BJ)'s unscaled harmonic vibrations. The entropy of modes under about 100 cm⁻¹ is damped by Grimme's formula. Only one conformer counts, so entropies and free energies of floppy molecules are rough. All the methods share these terms, and the spin–orbit shift.", "charges_and_bond_orders": "Intrinsic charges and spin populations come from the DFT code's own form of intrinsic atomic orbitals, and bond orders are Wiberg–Mayer indices in similar orbitals.", "spin_orbit_coupling": "Its shift is that of self-consistent two-component PBE0, in a triple-zeta basis with spin–orbit core potentials on heavy atoms. A light degenerate radical has its first-order lowering instead, and a free F, Cl or Br atom has its hydride's shift plus that lowering (an atom's from the DFT code's built-in PBE atom)."}, "check_against_measurements": "This reaction counts as unchecked, as the check had too few cases like it. On 30 measured exchange enthalpies (nearly all the mean, per ligand, of replacing all of a centre's halides, methyls or hydrides with HF or water), ωB97M-V is off by a mean of 5 kJ/mol (11%), and passes the marks that were set beforehand.", "check_of_the_search": "Of 139 random reactions that were searched again, with 2.5 times the effort and other random starts, 0 of 263 species and 2 of 32 saddles came out over 4 kJ/mol lower. The largest fall in a barrier was 41 kJ/mol (13%). The reaction enthalpies moved by a mean of 0.1 kJ/mol (0.04%). That leaves out 1 whose repeat hadn't ended.", "products_less_reactants": {"enthalpy_at_298_K_kJ_per_mol": {"ωB97M-V": 28.8, "PBE0-D3(BJ)": 36.7, "r²SCAN-D4": 42.2, "ωB97M(2)": 40.6, "CCSD(T)": 36.0}, "agreement": "The 5 values agree on its sign. They span 13 kJ/mol, or 47% of ωB97M-V's.", "its_parts_kJ_per_mol": {"ωB97M-V electronic energy": 28.8, "spin–orbit shift": 1.8, "PBE0-D3(BJ) zero-point energy": 0.7, "heating to 298 K": -2.6}, "PBE0-D3(BJ)_entropy_at_298_K_J_per_mol_K": 35, "ωB97M-V_Gibbs_energy_at_1_bar_kJ_per_mol": {"298 K": 18, "500 K": 9, "700 K": 0}, "D3(BJ)_dispersion's_part_of_PBE0's_value_kJ_per_mol": 4.3}, "barrier": {"path": "One step, in the reactant's spin, in which one molecule of silane passes a hydrogen to the centre and takes the ligand, through a four-membered ring. No other mechanism was searched, and one may be faster. Oxidative addition followed by reductive elimination, a common path on a centre with d electrons to spare, wasn't searched.", "search": "It's the lowest found in 16 tries with the learned potential OrbMol-v2, refined in PBE0-D3(BJ). It was followed downhill to both sides in PBE0-D3(BJ) too.", "check_against_measurements": "This kind of step is unchecked, as the check had no such case. A check on 9 measured activation energies (of β-hydride elimination from alkyls of B, Al and Ga, and of the decay of SiH4, Si2H6 and GeH4) missed its marks, as only 5 gave a saddle in PBE0. With ωB97M-V added for such saddles, 9 of the same cases give one, and ωB97M-V is off by a mean of 10 kJ/mol (6.3%), and most on Si2H6, whose saddle lies under its products. Its changes between like molecules are 83% off, and too few are clear for a verdict.", "from_the_separate_reactants_to_the_saddle_without_tunnelling": {"enthalpy_at_298_K_kJ_per_mol": {"ωB97M-V": 77.7, "PBE0-D3(BJ)": 61.0, "r²SCAN-D4": 69.3, "ωB97M(2)": 76.9, "CCSD(T)": 79.6}, "agreement": "The 5 values agree on its sign. They span 19 kJ/mol, or 24% of ωB97M-V's.", "its_parts_kJ_per_mol": {"ωB97M-V electronic energy": 76.0, "spin–orbit shift": -0.3, "PBE0-D3(BJ) zero-point energy": 5.8, "heating to 298 K": -3.8}, "PBE0-D3(BJ)_entropy_at_298_K_J_per_mol_K": -135, "ωB97M-V_Gibbs_energy_at_1_bar_kJ_per_mol": {"298 K": 118, "500 K": 145, "700 K": 171}, "D3(BJ)_dispersion's_part_of_PBE0's_value_kJ_per_mol": -19.9}, "saddle_in_PBE0-D3(BJ)": {"imaginary_wavenumber_cm⁻¹": 115, "breaking": [{"bond": "Si–H", "length_Å": 1.812, "order": 0.31}, {"bond": "W–Br", "length_Å": 2.597, "order": 0.59}], "forming": [{"bond": "W–H", "length_Å": 1.715, "order": 0.58}, {"bond": "Br–Si", "length_Å": 2.677, "order": 0.32}], "moving_hydrogen's_intrinsic_charge_e": -0.09, "centre's_intrinsic_charge_e": 0.87, "atoms_Å": "W 0.000 0.000 0.000; Br -0.479 -2.301 -0.439; Br 0.919 0.112 -2.427; Br 2.115 0.836 0.802; Br -1.288 0.302 2.008; Si 0.071 2.401 -1.329; H -1.067 1.123 -0.735; H 1.441 2.859 -1.639; H -0.368 3.178 -0.133; H -0.894 2.610 -2.427"}}, "rates": {"method": "Transition-state theory for this one path, with no tunnelling or recrossing, for a free precursor molecule in 100 Pa of the co-reactant. It's capped where the step or its reverse would outrun the collisions of hard spheres 5 Å across. Oxidative addition followed by reductive elimination, a common path on a centre with d electrons to spare, wasn't searched. It's the forward rate alone, in the high-pressure limit, so a small molecule at a reactor's pressure can be far slower, and a surface far faster. The rates aren't checked against measurements, and an error of 10 kJ/mol changes one 8-fold at 300 °C. The methods share their entropies, whose error can be tenfold too, and isn't in the spread.", "200 °C": {"log10_of_the_rate_per_s": {"ωB97M-V": -5.6, "PBE0-D3(BJ)": -3.8, "r²SCAN-D4": -4.7, "ωB97M(2)": -5.5, "CCSD(T)": -5.8}, "spread_across_methods_in_powers_of_ten": 2.1, "in_ωB97M-V": {"set_by": "the saddle", "ΔH_kJ_per_mol": 79, "log10_of_the_prefactor_of_exp(−ΔH/RT)_per_s": 3.1}}, "300 °C": {"log10_of_the_rate_per_s": {"ωB97M-V": -4.0, "PBE0-D3(BJ)": -2.5, "r²SCAN-D4": -3.2, "ωB97M(2)": -3.9, "CCSD(T)": -4.2}, "spread_across_methods_in_powers_of_ten": 1.7, "in_ωB97M-V": {"set_by": "the saddle", "ΔH_kJ_per_mol": 79, "log10_of_the_prefactor_of_exp(−ΔH/RT)_per_s": 3.2}}, "400 °C": {"log10_of_the_rate_per_s": {"ωB97M-V": -2.9, "PBE0-D3(BJ)": -1.6, "r²SCAN-D4": -2.2, "ωB97M(2)": -2.8, "CCSD(T)": -3.0}, "spread_across_methods_in_powers_of_ten": 1.4, "in_ωB97M-V": {"set_by": "the saddle", "ΔH_kJ_per_mol": 80, "log10_of_the_prefactor_of_exp(−ΔH/RT)_per_s": 3.4}}}, "species": [{"species": "WBr4", "name": "tungsten tetrabromide", "formula": "Br4W", "spin": "triplet", "⟨S²⟩_in_ωB97M-V": 2.011, "spins_tried": ["singlet", "triplet"], "electronic_energies_of_other_low_spins_over_this_one_kJ_per_mol": {"broken-symmetry singlet (a mixture of spins, with ⟨S²⟩ = 1.00 in ωB97M-V)": {"ωB97M-V": 29.6, "PBE0-D3(BJ)": 31.2, "r²SCAN-D4": 35.3, "ωB97M(2)": 28.0}}, "starts_relaxed": {"by the learned potential": 22, "by DFT, until clearly higher": 10}, "in_PBE0-D3(BJ)": {"bonds_to_the_centre": [{"ligand": "Br", "count": 4, "distances_Å": {"W–Br": 2.379}, "bond_order": 1.06, "relaxed_force_constant_N_per_m": 251, "ligand's_intrinsic_charge_e": -0.24}], "angles_degrees": {"Br–W–Br": [109, 110]}, "centre's_charge_e": {"intrinsic": 0.96, "Bader": 1.73}, "centre's_intrinsic_spin_population": 1.71, "dipole_moment_D": 0.0, "highest_filled_level_eV": -6.43, "orbital_gap_eV": 3.37, "zero_point_energy_kJ_per_mol": 8.4, "entropy_at_298_K_J_per_mol_K": 412, "strongest_harmonic_infrared_bands_[cm⁻¹,km/mol]": [[286, 124]], "atoms_Å": "W 0.000 0.000 0.000; Br 0.565 -2.307 0.128; Br 0.097 0.716 -2.266; Br 1.535 1.269 1.300; Br -2.201 0.324 0.841"}}, {"species": "SiH4", "name": "silane", "formula": "H4Si", "smiles": "[SiH4]", "spin": "singlet"}, {"species": "WHBr3", "name": "tribromohydridotungsten", "formula": "HBr3W", "spin": "triplet", "⟨S²⟩_in_ωB97M-V": 2.012, "spins_tried": ["singlet", "triplet"], "electronic_energies_of_other_low_spins_over_this_one_kJ_per_mol": {"broken-symmetry singlet (a mixture of spins, with ⟨S²⟩ = 1.00 in ωB97M-V)": {"ωB97M-V": 33.9, "PBE0-D3(BJ)": 34.1, "r²SCAN-D4": 33.4, "ωB97M(2)": 31.7}}, "starts_relaxed": {"by the learned potential": 34, "by DFT, until clearly higher": 10}, "in_PBE0-D3(BJ)": {"bonds_to_the_centre": [{"ligand": "H", "count": 1, "distances_Å": {"W–H": 1.664}, "bond_order": 0.91, "relaxed_force_constant_N_per_m": 254, "ligand's_intrinsic_charge_e": -0.13}, {"ligand": "Br", "count": 3, "distances_Å": {"W–Br": 2.373}, "bond_order": 1.06, "relaxed_force_constant_N_per_m": 252, "ligand's_intrinsic_charge_e": -0.25}], "angles_degrees": {"Br–W–Br": [117, 118], "Br–W–H": [99]}, "centre's_charge_e": {"intrinsic": 0.87, "Bader": 1.64}, "centre's_intrinsic_spin_population": 1.9, "dipole_moment_D": 0.55, "highest_filled_level_eV": -6.5, "orbital_gap_eV": 3.45, "zero_point_energy_kJ_per_mol": 23.2, "entropy_at_298_K_J_per_mol_K": 389, "strongest_harmonic_infrared_bands_[cm⁻¹,km/mol]": [[250, 1], [292, 60], [386, 80], [2092, 34]], "atoms_Å": "W 0.000 0.000 0.000; H -0.286 1.129 -1.188; Br 1.528 1.234 1.332; Br 0.881 -1.747 -1.344; Br -2.213 -0.257 0.818"}}, {"species": "SiH3Br", "name": "bromosilane", "formula": "H3BrSi", "spin": "singlet", "starts_relaxed": {"by the learned potential": 16, "by DFT, until clearly higher": 3}, "in_PBE0-D3(BJ)": {"bonds_to_the_centre": [{"ligand": "H", "count": 3, "distances_Å": {"Si–H": 1.48}, "bond_order": 0.94, "relaxed_force_constant_N_per_m": 290, "ligand's_intrinsic_charge_e": -0.11}, {"ligand": "Br", "count": 1, "distances_Å": {"Si–Br": 2.217}, "bond_order": 0.96, "relaxed_force_constant_N_per_m": 234, "ligand's_intrinsic_charge_e": -0.28}], "angles_degrees": {"Br–Si–H": [108], "H–Si–H": [111]}, "centre's_charge_e": {"intrinsic": 0.62, "Bader": 2.69}, "dipole_moment_D": 1.25, "highest_filled_level_eV": -8.46, "orbital_gap_eV": 7.8, "zero_point_energy_kJ_per_mol": 67.2, "entropy_at_298_K_J_per_mol_K": 263, "strongest_harmonic_infrared_bands_[cm⁻¹,km/mol]": [[428, 40], [921, 284], [942, 96], [2240, 58], [2255, 161]], "atoms_Å": "Si 0.000 0.000 0.000; H -0.192 -1.029 -1.046; H -1.290 0.641 0.340; H 0.618 -0.595 1.205; Br 1.367 1.556 -0.791"}}], "run_times": ["search over shapes, conformers and spins, with the learned potential OrbMol-v2, 4 runs (5 atoms): 10 to 19 s each on 4 vCPUs (AMD EPYC).", "PBE0-D3(BJ) relaxations and vibrations, in the DFT code (5 atoms): 3,952 s on 8 vCPUs (AMD EPYC).", "single points in four functionals, with PBE0's charges and bond orders, in the DFT code, 3 runs (5 to 10 atoms): 151 to 295 s each on 8 vCPUs (AMD EPYC).", "PBE0-D3(BJ) relaxations and vibrations, in the DFT code, 3 runs (5 atoms): 10 to 5,395 s each on 4 vCPUs (AMD EPYC).", "single points in four functionals, with PBE0's charges and bond orders, in the DFT code, 4 runs (5 atoms): 12 to 384 s each on 4 vCPUs (AMD EPYC).", "PBE0 single points without and with spin–orbit coupling, in the DFT code, 4 runs (5 atoms): 2 to 159 s each on 4 vCPUs (AMD EPYC).", "CCSD(T) in a triple-zeta basis, and MP2 in a quadruple-zeta one, in the DFT code, in which at least one calculation stopped for want of memory (5 atoms): 298 s on 16 vCPUs (AMD EPYC).", "CCSD(T) in a triple-zeta basis, and MP2 in a quadruple-zeta one, in the DFT code (5 atoms): 560 s on 32 vCPUs (AMD EPYC).", "CCSD(T) in a triple-zeta basis, and MP2 in a quadruple-zeta one, in the DFT code, 2 runs (5 atoms): 5 to 7 s each on 4 vCPUs (AMD EPYC).", "CCSD(T) in a triple-zeta basis, and MP2 in a quadruple-zeta one, in the DFT code (5 atoms): 632 s on 16 vCPUs (AMD EPYC).", "search for the saddle point, with the learned potential OrbMol-v2 (10 atoms): 139 s on 4 vCPUs (AMD EPYC).", "PBE0-D3(BJ) saddle search and vibrations, in the DFT code (10 atoms): 2,319 s on 8 vCPUs (AMD EPYC).", "PBE0 single points without and with spin–orbit coupling, in the DFT code (10 atoms): 132 s on 8 vCPUs (AMD EPYC).", "CCSD(T) in a triple-zeta basis, and MP2 in a quadruple-zeta one, in the DFT code (10 atoms): 115 s on one H200."]}